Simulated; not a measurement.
{"title": "A matched pair for the selective deposition of Mo: MoCl₅, with PhPO₃H₂ as the inhibitor, on TiN(100) and on SiO₂", "precursor": "MoCl₅ [molybdenum pentachloride]", "inhibitor": "PhPO₃H₂ [phenylphosphonic acid]", "series": ["Selective deposition: MoCl₅ [molybdenum pentachloride], after each inhibitor, on two surfaces. The first is bare TiN(100), and the second is amorphous SiO₂ with 4.1 OH per nm²"], "method": "Plane-wave PAW DFT, on periodic slabs. Learned potentials quenched any glass and proposed the poses and paths, and r²SCAN+rVV10 refined the lowest, so it gives the structures, bond lengths and charges. The other functionals' energies are single points on those structures, with hybrids only where the slab has a gap. A lower pose or path may exist, and only a few sorts of first reaction were searched. On a layer those were up to three sorts at what is left of the surface, and one attack on the inhibitor.", "known_errors": "Such calculations failed our test of whether they predict a measured selectivity. A kinetic rule, which we fixed beforehand, turned their energies into a call of growth on one surface, on the other, or with no selectivity. It was right for 22 of 50 published cases (44%), where always saying “no selectivity” is right for 25. Of the 25 selective cases it got 6 and had 3 backwards, and it called 9 of the other 25 selective. Where all the functionals agreed it was right for 19 of 38. On 24 further cases it got 11, as does that same guess. This tests the slabs, the energies and that rule together, and says nothing of any one energy's accuracy. The simpler comparisons of rates that are given here weren't tested themselves, and neither they nor the methods' agreement should be read as a forecast of whether or where a film grows. Each surface is one small, ideal patch, which is taken to stay as it is. A rate is that of the most reactive site that was found, however scarce, so a face with few such sites can seem as reactive as one with many. Steps, grain boundaries, dirt, later reactions, the precursor's decomposition in the gas and the growth of nuclei are left out, so a ratio of first steps' rates isn't a film's selectivity. This method's transition states missed our check against measurements: r²SCAN+rVV10 put 18 of 19, mostly of small molecules on silicon and metals, lower against the gas than experiments do, and was off by 0.38 eV on average (76% of their mean size, or 3.7 decades in a rate at 250 °C), and rev-vdW-DF2 by 0.30 eV (59%). A second check judged r²SCAN+rVV10's mean errors by pass marks that we fixed beforehand. Its measurements are mostly of small molecules, and its desorptions mostly of weakly bound ones, near 200 K. The 55 free-energy barriers to desorption from metals were 22% off, mostly too high, which passes, but is no better than guessing one value for all (rev-vdW-DF2 was 30% off, mostly too low, and misses). Without Au and Ag r²SCAN+rVV10's error is 32%, which would miss. The 31 on bare oxides and graphite were 18% off, which passes (rev-vdW-DF2 was 29% off, and misses). The 20 prefactors of desorption were 1.5 decades off, mostly too high, which only just passes, but is no better than guessing one value for all. The 16 free-energy barriers to a first reaction on metals were 26% off, mostly too low, which misses (rev-vdW-DF2 was 26% off, mostly too low, and misses). The 14 free-energy barriers to a layer's decomposition on metals were 51% off, mostly too high, which misses, and is no better than guessing one value for all (rev-vdW-DF2 was 50% off, and misses). The worst was four times too high, in a perfect layer that left its fragments no free site, and 3 more layers gave no value. The 10 chances that a precursor reacts at a collision were 4.2 decades off, too high in 8, which misses, and is no better than guessing one value for all (rev-vdW-DF2 was 4.0 decades off, too high in 8, and misses). About half of those references are our estimates from the dose that saturates a face, whereas the calculation is for its best site. The 12 chances that H₂ or CH₄ reacts at a collision with a metal were 1.6 decades off, too high in 12, which passes (rev-vdW-DF2 was 1.0 decades off, too high in 10, and passes). The 43 full layers' densities were 27% off, which misses. On metals the outcome was right for 42 of 43 molecules that react on heating, and 18 of 27 that leave whole, which misses. Another 5 of its slowest cases hadn't ended. No rate was checked for a precursor of Mo, Ru or Hf, on a native oxide, or for any precursor on a layer. The SiO₂ slab isn't in its lowest form. The values here count from the slab as it was prepared, unless they say otherwise.", "definitions": "Energies are electronic ones, in eV, with no zero-point term. A binding energy, a top and a reaction energy count from the surface and the molecule apart, and are negative where they lie lower. A reaction's top is its highest saddle, or what stands in for one, and its products may lie higher still. Its barrier is that top above the whole molecule's bound state, as it's given. No barrier was searched between that state and the gas or a path's start, so the desorption barrier is taken as the binding's size. A reaction's values are those of the site where its path was followed, and its product may lie lower at another. A table of the fastest reaction's rates takes each method's own fastest at each temperature. But on a layer each reaction's way in from the gas was followed too, and gives the top where it's the harder step. A layer's loss counts from the intact layer, with any co-reactant apart. It's that of one of the better-held molecules, so a weaker one may go sooner, and the last ones later. A method that has no value for it is given r²SCAN+rVV10's in the fates. Those and the uptakes are a freshly dosed layer's, before any co-reactant. A star marks what is bound to the surface, and ·H a molecule or ligand that has taken up a hydrogen.", "rates": {"about": "Rates are by transition-state theory, from each named method's energies on r²SCAN+rVV10's structures, with a value for each temperature. The spread is the range of the methods' logarithms. rev-vdW-DF2 and optB88-vdW are close kin, so their agreement shows little. Gases are ideal, with their translation, rigid rotation, symmetry number and spin. Calculated vibrations are r²SCAN+rVV10's harmonic ones, of the whole molecule and of the surface's light atoms that it engages. A small imaginary one counts as real, and any under 50 cm⁻¹ is raised to that. Vibrations from the clean face are r²SCAN+rVV10's harmonic ones for the same sort of state without the inhibitor, so they leave out any entropy that crowding takes. Estimated vibrations come from a rule of ours, which turns a gas's rigid motions into soft vibrations and is fitted to calculated ones, so their prefactors are only typical ones. On 919 calculated states, most of them outside that fit, it misses the free energy's thermal part by 12% on average (about 13-fold in a rate at 280 °C), and by far more with bulky ligands, so it's shifted to match a like calculated state where there is one. Every site is taken to cover 0.2 nm², to match the calculated one, to ignore its neighbours and to trap each molecule that strikes it while it's empty. Desorption follows from that by detailed balance. “At once” marks a constant over kT/h, about 10¹³ s⁻¹, where this theory fails and no spread is given. A reaction's rate is how fast an unreacted site is converted for good, if that were its only reaction. A product can fall back until its by-product leaves, or until a further step uses it up, which is assumed to take a second. Only the time that a site spends unreacted is counted, so a rate can exceed that step's. A reaction with no barrier, whose product lies below the bound molecule, is taken straight from the gas, with no wait as that molecule, so its rate is an upper limit. A layer's group that leaves as a molecule counts as lost only once it's in the gas. An H atom that splits off an arriving molecule on a metal is assumed not to return. The rate includes the wait for a molecule, so it can't exceed the collisions, and methods that all reach that limit may still differ on the barrier. Tunnelling, other conformers and a weakly bound molecule's free gliding are left out, so the spread isn't the whole error. These are single steps on an ideal face, and not rates of growth.", "celsius": [250, 400, 550], "pressures_Pa": {"precursor": 10, "inhibitor": 100}}, "surfaces": {"TiN(100)": {"is": "bare TiN(100)", "work_function_eV": {"r²SCAN+rVV10": 2.79}}, "SiO₂": {"is": "amorphous SiO₂ with 4.1 OH per nm²", "note": "This is one patch of 1.5 nm² of one glass, whose sites differ from each other and from other patches'. It has strained small rings, and hollows about 5 Å deep.", "slab's_band_edges_from_the_vacuum_eV": {"r²SCAN+rVV10": {"highest_filled": -8.15, "lowest_empty": -1.93}, "HSE06-D3(BJ)": {"highest_filled": -9.09, "lowest_empty": -1.75}}}}, "precursor_on_the_clean_surfaces": {"TiN(100)": {"cell": "1.16 nm², 104 atoms before the gas, 3×3 k-points and 510 eV", "whole_molecule": {"held_by": "4 bonds between its Cl and the face's Ti and 1 bond between its Mo and the face's N", "shortest_distances_Å": {"its Cl to the face's Ti": 2.42, "its Mo to the face's N": 2.23}, "its_most_stretched_bond": "Mo–Cl, by 10%", "bader_charge_of_the_bound_molecule_e": -1.43, "binding_energy_eV": {"r²SCAN+rVV10": -6.57, "rev-vdW-DF2": -5.69, "optB88-vdW": -5.89, "spread": "0.88 eV (13%)"}, "vibrations": "calculated", "desorption": {"log10_prefactor_per_second_at_400_C": 18.9, "log10_rate_constant_per_second": {"r²SCAN+rVV10": [-43.1, -29.3, -20.5], "rev-vdW-DF2": [-34.6, -22.7, -15.1], "optB88-vdW": [-36.6, -24.2, -16.4], "spread": [8.5, 6.6, 5.4]}}}, "fastest_reaction_by_r²SCAN+rVV10_at_400_C": {"equation": "MoCl₅ → MoCl₄* + Cl*", "doubts": ["Some of these results are doubtful; see the notes after them."], "sort": "scission of its Mo–Cl bond", "lengths_at_its_top_Å": {"Mo–Cl, parting": 3.46}, "bader_charge_of_the_gas's_atoms_at_its_end_e": -1.78, "reaction_energy_eV": {"r²SCAN+rVV10": -6.79, "rev-vdW-DF2": -5.97, "optB88-vdW": -6.19, "spread": "0.82 eV (12%)"}, "vibrations": "calculated", "log10_prefactor_per_second_at_400_C": 12.8, "notes_on_the_results": {"doubts": ["By r²SCAN+rVV10 at 400 °C its product mostly falls back, so its rate rests on the assumed further step, and would be higher if that is quicker."]}}}, "SiO₂": {"cell": "1.45 nm², 101 atoms before the gas, 1×1 k-points and 540 eV", "whole_molecule": {"held_by": "1 bond between its Mo and the face's O and 1 hydrogen bond between its Cl and the face's H", "shortest_distances_Å": {"its Mo to the face's O": 2.28, "its Cl to the face's H": 2.11}, "bader_charge_of_the_bound_molecule_e": -0.04, "binding_energy_eV": {"r²SCAN+rVV10": -1.08, "rev-vdW-DF2": -0.9, "optB88-vdW": -1.18, "HSE06-D3(BJ)": -1.15, "spread": "0.28 eV (26%)"}, "vibrations": "calculated", "desorption": {"log10_prefactor_per_second_at_400_C": 17.6, "log10_rate_constant_per_second": {"r²SCAN+rVV10": [8.3, 10.4, 11.7], "rev-vdW-DF2": [10.0, 11.7, 12.8], "optB88-vdW": [7.4, 9.7, 11.1], "HSE06-D3(BJ)": [7.6, 9.9, 11.3], "spread": [2.6, 2.0, 1.7]}}}, "fastest_reaction_by_r²SCAN+rVV10_at_400_C": {"equation": "O–H* + MoCl₅ → O–MoCl₄* + HCl", "doubts": ["Some of these results are doubtful; see the notes after them."], "sort": "exchange of its Cl with the face's O–H", "lengths_at_its_top_Å": {"O–H, parting": 1.83, "H–Cl, forming": 1.31, "Mo–O, forming": 1.96}, "reaction_energy_with_the_by_product_in_the_gas_eV": {"r²SCAN+rVV10": -0.2, "rev-vdW-DF2": -0.15, "optB88-vdW": -0.4, "HSE06-D3(BJ)": -0.35, "spread": "0.25 eV (125%)"}, "the_same_with_the_product_settled_to_a_lower_form_which_the_rates_do_not_use_eV": {"r²SCAN+rVV10": -0.67, "rev-vdW-DF2": -0.5, "optB88-vdW": -0.65, "HSE06-D3(BJ)": -0.72, "spread": "0.22 eV (33%)"}, "desorption_barrier_of_the_by_product_eV": {"r²SCAN+rVV10": 0.34, "rev-vdW-DF2": 0.31, "optB88-vdW": 0.4, "HSE06-D3(BJ)": 0.37, "spread": "0.09 eV (26%)"}, "vibrations": "calculated", "log10_prefactor_per_second_at_400_C": 13.3, "notes_on_the_results": {"doubts": ["Another proposed path, which might be lower, came to nothing in DFT."]}}, "other_reactions": [{"equation": "MoCl₅ → MoCl₄* + Cl*", "no_result": "DFT followed it, but its top, its product or its rate was unsound, so its values are left out. As calculated it wasn't clearly faster than those that are given, though it might be."}]}}, "inhibitor_on_the_clean_surfaces": {"TiN(100)": {"cell": "1.16 nm², 104 atoms before the gas, 3×3 k-points and 540 eV", "whole_molecule": {"held_by": "1 bond between its O and the face's Ti, 3 bonds between its C and the face's Ti and 1 hydrogen bond between its H and the face's N", "shortest_distances_Å": {"its O to the face's Ti": 2.12, "its C to the face's Ti": 2.33, "its H to the face's N": 1.84}, "its_most_stretched_bond": "C–C, by 7%", "bader_charge_of_the_bound_molecule_e": -1.15, "binding_energy_eV": {"r²SCAN+rVV10": -2.18, "rev-vdW-DF2": -1.68, "optB88-vdW": -1.86, "spread": "0.50 eV (23%)"}, "vibrations": "calculated", "desorption": {"log10_prefactor_per_second_at_400_C": 20.0, "log10_rate_constant_per_second": {"r²SCAN+rVV10": [-0.7, 3.9, 6.8], "rev-vdW-DF2": [4.2, 7.7, 9.9], "optB88-vdW": [2.4, 6.4, 8.8], "spread": [4.9, 3.8, 3.1]}}}, "fastest_reaction_by_r²SCAN+rVV10_at_400_C": {"equation": "PhPO₃H₂ → C₆H₆O₃P* + H*, by O–H scission, with the H going to the face's N", "doubts": ["Some of these results are doubtful; see the notes after them."], "sort": "scission of its O–H bond at the face's N", "bader_charge_of_the_gas's_atoms_at_its_end_e": -0.48, "reaction_energy_eV": {"r²SCAN+rVV10": -3.08, "rev-vdW-DF2": -2.61, "optB88-vdW": -2.84, "spread": "0.47 eV (15%)"}, "vibrations": "calculated", "notes_on_the_results": {"doubts": ["No barrier was found on the path to its product, so its rate is an upper limit."]}}}, "SiO₂": {"cell": "1.45 nm², 101 atoms before the gas, 1×1 k-points and 540 eV", "whole_molecule": {"held_by": "2 hydrogen bonds between its O and the face's H and 1 hydrogen bond between its H and the face's O", "shortest_distances_Å": {"its O to the face's H": 1.65, "its H to the face's O": 1.83}, "bader_charge_of_the_bound_molecule_e": 0.06, "binding_energy_eV": {"r²SCAN+rVV10": -1.68, "rev-vdW-DF2": -1.58, "optB88-vdW": -1.89, "HSE06-D3(BJ)": -1.85, "ωB97M-V": -1.7, "spread": "0.31 eV (18%)"}, "vibrations": "calculated", "desorption": {"log10_prefactor_per_second_at_400_C": 19.7, "log10_rate_constant_per_second": {"r²SCAN+rVV10": [4.5, 7.9, 10.0], "rev-vdW-DF2": [5.5, 8.7, 10.7], "optB88-vdW": [2.5, 6.3, 8.7], "HSE06-D3(BJ)": [2.9, 6.6, 9.0], "ωB97M-V": [4.3, 7.8, 9.9], "spread": [3.0, 2.4, 2.0]}}}, "fastest_reaction_by_r²SCAN+rVV10_at_400_C": {"equation": "OH* + PhPO₃H₂ → C₆H₆O₃P* + H₂O", "sort": "condensation of its O–H with the face's O–H group", "lengths_at_its_top_Å": {"O–H, parting": 1.24, "Si–O, parting": 1.81, "H–O, forming": 1.17, "Si–O, forming": 1.78}, "reaction_energy_with_the_by_product_in_the_gas_eV": {"r²SCAN+rVV10": -0.62, "rev-vdW-DF2": -0.54, "optB88-vdW": -0.76, "HSE06-D3(BJ)": -0.76, "ωB97M-V": -0.68, "spread": "0.22 eV (35%)"}, "desorption_barrier_of_the_by_product_eV": {"r²SCAN+rVV10": 0.7, "rev-vdW-DF2": 0.63, "optB88-vdW": 0.66, "HSE06-D3(BJ)": 0.65, "ωB97M-V": 0.66, "spread": "0.07 eV (10%)"}, "vibrations": "calculated", "log10_prefactor_per_second_at_400_C": 12.4}, "other_reactions": [{"equation": "PhPO₃H₂ → C₆H₆O₃P* + H*, by O–H scission, opening one of the face's Si–O bonds", "doubts": ["Some of these results are doubtful; see the notes after them."], "r²SCAN+rVV10": {"reaction_energy_eV": -1.33}, "notes_on_the_results": {"doubts": ["At 400 °C its product mostly falls back.", "Its reaction energy is that of a lower form of the product, to which no way was calculated."]}}]}}, "inhibitor_layers": {"TiN(100)": {"form": "a layer of PC₆H₆O₃ from PhPO₃H₂, held by O–Ti bonds (PhPO₃H₂ → PC₆H₆O₃* + ½ H₂)", "doubts": ["Some of these results are doubtful; see the notes after them."], "molecules_in_the_cell": 8, "molecules_per_nm2": 4.5, "height_Å": 7.8, "bonds_to_the_face": {"O–Ti": {"for_each_molecule": 2.0, "mean_Å": 2.06}}, "share_of_the_face_hidden_from_above": 0.99, "widest_opening_from_above_Å": 0.8, "widest_opening_with_one_missing_Å": 1.4, "energy_of_adding_the_first_eV": {"r²SCAN+rVV10": -3.61, "rev-vdW-DF2": -3.14, "optB88-vdW": -3.41, "spread": "0.47 eV (13%)"}, "loss_by_heat": {"equation": "2 PC₆H₆O₃* → PC₆H₆O₂* + PC₆H₅O₃* + HO*", "doubts": ["An acid's layer on a metal may also decompose by C–H scission, which wasn't searched, and so may go far sooner than this.", "Some of these results are doubtful; see the notes after them."], "vibrations": "calculated and estimated", "notes_on_the_results": {"doubts": ["By r²SCAN+rVV10 at 400 °C its product mostly falls back, so its rate of crossing is an upper limit on its decomposing by this path.", "A stretch of its way has no located saddle, and a higher one may lie there.", "In 2 PC₆H₆O₃* → PC₆H₆O₂* + PC₆H₅O₃* + HO* nothing was followed to the gas. Its products lie where the path ended, which may be far above their lowest places. So the molecule may decompose nearly as fast as it crosses that top."]}}, "notes_on_the_results": {"doubts": ["The program warned of the cell with 7 molecules (density in vacuum).", "The program warned of the cell with 8 molecules (density in vacuum).", "The program warned of the cell with 9 molecules (density in vacuum).", "The program warned of the layer with a hole (density in vacuum)."]}}, "SiO₂": {"form": "a layer of PC₆H₆O₃ from PhPO₃H₂, held by O–Si bonds, in place of some of the face's OH (PhPO₃H₂ + OH* → PC₆H₆O₃* + H₂O)", "molecules_in_the_cell": 5, "molecules_per_nm2": 3.4, "height_Å": 4.3, "bonds_to_the_face": {"O–Si": {"for_each_molecule": 1.0, "mean_Å": 1.62}}, "hydrogen_bonds": {"the face's O–H to its O": {"for_each_molecule": 0.2, "mean_Å": 1.66}}, "share_of_the_face_hidden_from_above": 0.96, "widest_opening_from_above_Å": 1.3, "widest_opening_with_one_missing_Å": 2.3, "face's_protons_left_in_the_cell": {"O–H": 1}, "energy_of_adding_the_first_eV": {"r²SCAN+rVV10": -0.96, "rev-vdW-DF2": -0.91, "optB88-vdW": -1.02, "HSE06-D3(BJ)": -1.08, "ωB97M-V": -0.93, "spread": "0.17 eV (18%)"}, "loss_by_heat": {"equation": "C₆H₆O₃P* + H* → PhPO₃H₂", "doubts": ["Some of these results are doubtful; see the notes after them."], "vibrations": "estimated", "notes_on_the_results": {"doubts": ["Its saddle is very loose, or another motion's.", "The layer is crowded, in that its weakest molecule gains 0.4 eV less than a lone one in r²SCAN+rVV10. Any one molecule's loss can relieve that, so a fast loss may only thin the layer."]}}}}, "precursor_on_a_full_layer": {"TiN(100)": {"note": "These take the layer as given, though r²SCAN+rVV10 doesn't show it to stay at 550 °C.", "cell": "1.78 nm², with 288 atoms in the slab and its layer, 2×2 k-points and a cutoff of 540 eV", "doubts": ["Some of these results are doubtful; see the notes after them."], "whole_molecule": {"held_by": "the charge that it has traded with the surface, with no bond or hydrogen bond, going by distances", "shortest_distances_Å": {"its Cl to an inhibitor's H": 2.61}, "height_of_its_Mo_above_the_undisturbed_layer's_highest_heavy_atom_Å": 2.7, "bader_charge_of_the_bound_molecule_e": -0.81, "binding_energy_eV": {"r²SCAN+rVV10": -1.94, "rev-vdW-DF2": -1.49, "optB88-vdW": -1.75, "spread": "0.45 eV (23%)"}, "vibrations": "estimated", "desorption": {"log10_prefactor_per_second_at_400_C": 16.8, "log10_rate_constant_per_second": {"r²SCAN+rVV10": [-0.5, 3.4, 5.8], "rev-vdW-DF2": [3.8, 6.8, 8.6], "optB88-vdW": [1.4, 4.9, 7.0], "spread": [4.3, 3.4, 2.8]}}}, "note_on_the_rates": "They take the molecule to wait as the bound ion, whose coverage isn't known. An empty site's rate, which is an upper limit, has a log10 of -1.6 at 400 °C in r²SCAN+rVV10.", "notes_on_the_results": {"doubts": ["The bound precursor is partly or wholly an ion, with no bond to the face or the layer. Such ions repel, so this binding holds only for about one to a cell, and doesn't show that they would fill the sites. No hybrid checked that transfer of charge, which semilocal functionals tend to overstate."]}}, "SiO₂": {"cell": "1.45 nm², with 171 atoms in the slab and its layer, 1×1 k-points and a cutoff of 540 eV", "not_searched": ["The clean face's reaction MoCl₅ → MoCl₄* + Cl* wasn't searched here."], "whole_molecule": {"held_by": "no bond or hydrogen bond, going by distances", "shortest_distances_Å": {"its Cl to an inhibitor's H": 2.69}, "height_of_its_Mo_above_the_undisturbed_layer's_highest_heavy_atom_Å": 0.9, "bader_charge_of_the_bound_molecule_e": -0.04, "binding_energy_eV": {"r²SCAN+rVV10": -0.63, "rev-vdW-DF2": -0.54, "optB88-vdW": -0.8, "HSE06-D3(BJ)": -0.76, "spread": "0.26 eV (41%)"}, "vibrations": "estimated", "desorption": {"log10_prefactor_per_second_at_400_C": 16.5, "log10_rate_constant_per_second": {"r²SCAN+rVV10": [11.9, 12.9, "at once"], "rev-vdW-DF2": [12.7, "at once", "at once"], "optB88-vdW": [10.2, 11.6, 12.5], "HSE06-D3(BJ)": [10.6, 11.9, 12.8], "spread": [2.5, null, null]}}}}}, "precursor_on_a_layer_with_one_molecule_missing": {"TiN(100)": {"note": "These take the layer as given, though r²SCAN+rVV10 doesn't show it to stay at 550 °C.", "cell": "1.78 nm², with 272 atoms in the slab and its layer, 2×2 k-points and a cutoff of 540 eV", "doubts": ["Some of these results are doubtful; see the notes after them."], "whole_molecule": {"held_by": "the charge that it has traded with the surface, with no bond or hydrogen bond, going by distances", "shortest_distances_Å": {"its Cl to an inhibitor's H": 2.51}, "height_of_its_Mo_above_the_undisturbed_layer's_highest_heavy_atom_Å": 1.8, "bader_charge_of_the_bound_molecule_e": -0.86, "binding_energy_eV": {"r²SCAN+rVV10": -2.16, "rev-vdW-DF2": -1.66, "optB88-vdW": -1.96, "spread": "0.50 eV (23%)"}, "vibrations": "estimated", "desorption": {"log10_prefactor_per_second_at_400_C": 16.8, "log10_rate_constant_per_second": {"r²SCAN+rVV10": [-2.6, 1.7, 4.5], "rev-vdW-DF2": [2.3, 5.5, 7.6], "optB88-vdW": [-0.7, 3.2, 5.7], "spread": [4.9, 3.8, 3.1]}}}, "note_on_the_rates": "They take the molecule to wait as the bound ion, whose coverage isn't known. An empty site's rate, which is an upper limit, has a log10 of 2.8 at 400 °C in r²SCAN+rVV10.", "other_reactions": [{"equation": "[C₆H₅O₃P]H* + MoCl₅ → [C₆H₅O₃P]MoCl₄* + HCl, where the inhibitor's group is in square brackets", "doubts": ["Some of these results are doubtful; see the notes after them."], "r²SCAN+rVV10": {"reaction_energy_with_the_by_product_in_the_gas_eV": -0.19}, "notes_on_the_results": {"doubts": ["Its saddle wasn't followed down to the reactants and the products."]}}], "notes_on_the_results": {"doubts": ["The bound precursor is partly or wholly an ion, with no bond to the face or the layer. Such ions repel, so this binding holds only for about one to a cell, and doesn't show that they would fill the sites. No hybrid checked that transfer of charge, which semilocal functionals tend to overstate."]}}, "SiO₂": {"cell": "1.45 nm², with 157 atoms in the slab and its layer, 1×1 k-points and a cutoff of 540 eV", "not_searched": ["The clean face's reaction MoCl₅ → MoCl₄* + Cl* wasn't searched here."], "whole_molecule": {"held_by": "bonding of its Mo to an inhibitor's O and hydrogen bonding of its Cl to the face's H", "shortest_distances_Å": {"its Cl to the face's H": 2.47, "its Mo to an inhibitor's O": 2.06}, "height_of_its_Mo_above_the_undisturbed_layer's_highest_heavy_atom_Å": -1.1, "bader_charge_of_the_bound_molecule_e": -0.15, "binding_energy_eV": {"r²SCAN+rVV10": -1.8, "rev-vdW-DF2": -1.55, "optB88-vdW": -1.89, "HSE06-D3(BJ)": -1.92, "spread": "0.37 eV (21%)"}, "vibrations": "estimated", "desorption": {"log10_prefactor_per_second_at_400_C": 17.6, "log10_rate_constant_per_second": {"r²SCAN+rVV10": [0.3, 4.2, 6.6], "rev-vdW-DF2": [2.8, 6.1, 8.2], "optB88-vdW": [-0.5, 3.5, 6.1], "HSE06-D3(BJ)": [-0.8, 3.3, 5.9], "spread": [3.6, 2.8, 2.3]}}}}}, "comparison": {"about": "These are calculated steps on ideal slabs, and no forecast of whether or where a film grows, even where the methods agree. A rule that we built on such steps called 22 of 50 published cases of selective deposition rightly (44%), where always saying “no selectivity” gets 25. What follows comes from the same states as the rates above. The precursor's uptake is how often an empty site gains it for at least a second. Where the bound molecule stays that long, every collision is assumed to count, less any that a calculated saddle before that state turns back. Otherwise it's the collisions times the chance of its likeliest reaction that leaves its central atom there. It has a range where a product can fall back or carry that atom off, or where the whole molecule, if it ignored its neighbours, would fill most sites but leaves within a second, as the further step that uses that state up takes a second or no time. Where r²SCAN+rVV10 has a by-product leave within that second, its calculated exit is the further step, and gives no range. By our own criterion the inhibitor stays where a lone molecule takes the layer's form within 100 s at 100 Pa, and then can't return to the gas within a second. A form that loses an H to a metal, or an acidic one to a bare metallic nitride's N or a metal's adsorbed O (whose hop to the metal is assumed), stays instead unless it's over 0.2 eV uphill in free energy, with that H adsorbed or gone as H₂ at 0.1 Pa, and always where we lack the H's energy. The layer is then taken to be complete, unless heat removes one of its molecules, or takes one over the top of a scission on a metal (other than a β hydrogen's), within a second, which may only thin it, and the precursor then has no rate. Nor has it where a form that wouldn't last crosses such a top, or loses one of two fragments other than H, sooner than it returns to the gas. Otherwise, where no form stays the surface is taken to be clean, though a few molecules may still break there, and where only another form does, whose layer wasn't calculated, the precursor has no rate. A layer is full by our own cut-off on what a further molecule gains, and a missing molecule's site is as it was before the inhibitor came. Further bonds, cross-links and reactions of a molecule's leftover ligands are left out, and only a few sorts of loss were searched. A form that has given off a by-product is assumed not to return, though on a hydroxylated oxide it might, by taking a neighbouring OH's proton.", "the_inhibitor's_fate": {"TiN(100)": {"note": "These leave out a possible way of decomposing, which wasn't searched.", "r²SCAN+rVV10": ["stays", "stays", "thins or decomposes"], "optB88-vdW": ["stays", "thins or decomposes", "thins or decomposes"]}, "SiO₂": {"r²SCAN+rVV10": ["stays", "stays", "stays unless it decomposes"], "rev-vdW-DF2": ["stays", "stays unless it decomposes", "thins or decomposes"], "optB88-vdW": ["stays", "stays unless it decomposes", "stays unless it decomposes"], "HSE06-D3(BJ)": ["stays", "stays", "stays unless it decomposes"], "ωB97M-V": ["stays", "stays", "stays unless it decomposes"]}}, "log10_of_the_precursor's_uptake_on_TiN(100)_over_that_on_SiO₂": {"without the inhibitor": {"r²SCAN+rVV10": [1.0, 1.8, 2.2], "rev-vdW-DF2": [2.0, 2.5, 2.8], "optB88-vdW": [0.0, 0.4, 1.0], "spread": [2.0, 2.1, 1.8]}}, "at_400_C": {"without the inhibitor": "By r²SCAN+rVV10, on TiN(100) the precursor binds by 6.6 eV and stays, and is assumed to be taken up at every collision, which is an upper limit, as any barrier on its way in is left out. On SiO₂ the precursor is taken up by reacting (O–H* + MoCl₅ → O–MoCl₄* + HCl), at about 10^2 s⁻¹. On SiO₂ that reaction may have an easier way than the one that is given, so the rate may be too low. Its calculated uptake is at least tenfold faster on TiN(100) by r²SCAN+rVV10 and rev-vdW-DF2, but within tenfold on the two by optB88-vdW. It's over 1 s⁻¹ on both by all 3 methods."}}}